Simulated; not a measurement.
{"formula": "Sr2Ac3PaN6", "space_group": "C2/m", "property": "electric field gradients and quadrupole couplings", "method": {"name": "r²SCAN", "program": "dft", "known_error": "In our tests on 74 crystals, 83 quadrupole couplings of various elements lay typically 10% from the measured ones, and within 25% four times in five, though small ones can be far off."}, "notes": ["The gradients are for atoms at rest. Vzz is the tensor's principal value of largest size. A coupling is the size of eQVzz/h, for the isotope's tabulated quadrupole moment Q (Stone, IAEA, INDC(NDS)-0833, 2021). A site's number counts its element's sites in the structure's order. The gradients are calculated with harder PAW data than usual, which can change the gradients at elements other than Pa by about a tenth.", "Spin–orbit coupling is left out, which can move the gradients at and beside Pa. In our tests it moved some heavy elements' by next to nothing, and Bi's in Bi₂Se₃ by over half.", "The remaining notes are on the crystal's structure and ground state.", "Few compounds of Pa have been made, so a missing competing phase is likelier than usual.", "With spin–orbit coupling a gap in r²SCAN is usually too narrow, so it needn't be nearer the real one than the gap without."], "caution": "Some of these results are doubtful; see the notes after them.", "structure": {"cell": {"a": 6.573, "b": 11.4, "c": 6.52, "beta": 109.11}, "sites": [["Sr", "4g", 0, 0.167, 0], ["Ac", "2c", 0, 0, 0.5], ["Ac", "4h", 0, 0.336, 0.5], ["Pa", "2b", 0, 0.5, 0], ["N", "4i", 0.2866, 0, 0.2513], ["N", "8j", 0.2169, 0.3591, 0.2303]], "relaxed_in": "r²SCAN", "starting_structure": "a calculated one from the Alexandria database"}, "values": {"sites": {"Sr": {"Vzz_1e21_V_per_m2": 3.92, "asymmetry": 0.02, "isotope": "87Sr", "quadrupole_coupling_size_MHz": 28.9, "highest_NQR_line_MHz": 4.82}, "Ac1": {"Vzz_1e21_V_per_m2": -54.0, "asymmetry": 0.11}, "Ac2": {"Vzz_1e21_V_per_m2": -28.7, "asymmetry": 0.4}, "Pa": {"Vzz_1e21_V_per_m2": -21.4, "asymmetry": 0.94, "Vzz_axis": "at 46° to its shortest bond (to N)"}, "N1": {"Vzz_1e21_V_per_m2": -0.57, "asymmetry": 0.95, "isotope": "14N", "quadrupole_coupling_size_MHz": 0.284, "highest_NQR_line_MHz": 0.28}, "N2": {"Vzz_1e21_V_per_m2": 0.63, "asymmetry": 0.19, "isotope": "14N", "quadrupole_coupling_size_MHz": 0.313, "highest_NQR_line_MHz": 0.25}}}, "ground_state": {"method": "r²SCAN", "program": "dft", "energy_above_hull_meV_per_atom": 33, "magnetic_order": "none"}, "notes_on_the_results": {"notes": ["Where the asymmetry is near 1, Vzz's sign and axis say little.", "The remaining notes are on the crystal's structure and ground state.", "At its size, the gap in r²SCAN is typically 20 to 40% too narrow, by our tests, and can be under half the real one."]}, "run_times": {"this_property": ["r²SCAN single point with electric field gradients (12 atoms, 192 k-points, 800 eV cutoff): 2.1 min on 4 vCPUs (Intel Xeon)."]}}